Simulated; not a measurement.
{"material": "amorphous SiO₂/largely crystalline HfO₂ with an oxide layer of 75% Al and 25% Ti", "family": "dipole layers between amorphous silica and largely crystalline hafnia", "design": {"dopant": "Al", "codopant": "Ti", "share": 25}, "added_cations_1e14_per_cm2": {"Al": 5.44, "Ti": 1.81}, "method": "Learned potentials made this structure. NEP89 quenched the two films, and PET-MAD relaxed them, and then, with every mass set to 25 u, melted the middle of the stack at 5000 K, held it at 3200 K for 4.5 ps, cooled it to 1400 K in 9 ps and then to 100 K, and relaxed it. r²SCAN at 500 eV (PAW, Γ point, dipole correction) then relaxed it for up to 12 steps, towards 0.12 eV/Å. Atoms tagged 0 stayed where the potentials put them, and those tagged 2 moved as one body. The undoped stacks' and crystalline oxides' values were calculated beforehand in the DFT code, with the same PAW files. A threshold shift is the vacuum step of a blank, which is the same stack with a layer of HfO₂, less this stack's.", "check_against_measurements": "This method missed its check: for six elements, differences between mean shifts were 0.32 V off, where 0.25 was allowed and predicting no change gives 0.44. That supports a large change's direction, and not its size. The other quantities are unchecked. Measured with Al alone, in other stacks: +40 mV for each 10¹⁴/cm² (Suarez-Segovia et al., IEEE Electron Device Letters), and +0.12 V for 0.56 nm of its oxide (Zheng et al., IEEE Transactions on Electron Devices, 2022). Measured with Ti alone, in other stacks: about +0.25 V for 1 nm of its oxide (Maeng et al., Applied Physics Letters 96, 082905, 2010).", "limits": "There is no silicon channel, gate metal or fixed charge, and the layer was put at the interface by hand. The potentials have no explicit long-range electrostatics. PET-MAD's energies favour large dipoles more than r²SCAN's do, so it probably exaggerates differences between layers. The slab's free faces can set its gap. The melt's height is fixed by an assumed volume for each oxide, which the added thickness mostly repeats.", "note": "This is one small glass. Its step scatters from glass to glass by 0.6 to 1.2 V, depending on the layer, so only the mean of many is a prediction. A state's shares are as the DFT code divides it among the atoms, and another division would give other shares.", "zero_of_the_shifts": "The blank only adds HfO₂ to HfO₂, which should shift nothing, yet its vacuum step lies 0.26 ± 0.05 V from that of the stack with no layer, for an unknown cause. So the zero of these shifts is unsure by about that much, and those from the blank were mostly more negative than the measured ones.", "threshold_shift_of_all_cells_V": {"mean": 0.167, "standard_error": 0.069, "cells": 128, "mean_from_the_stack_with_no_layer": 0.431}, "r2SCAN": {"vacuum_step_hafnia_less_silica_eV": -2.285, "slab_gap_eV": 2.106, "highest_filled_state_shares": {"O": 0.95, "Si": 0.03, "Hf": 0.0, "Al": 0.01, "Ti": 0.0}, "lowest_empty_state_shares": {"O": 0.19, "Si": 0.0, "Hf": 0.04, "Al": 0.0, "Ti": 0.78}, "threshold_shift_V": 0.658, "largest_force_left_eV_per_angstrom": 0.111, "dopants": {"Al": {"effective_coordination_number": 4.18, "oxygen_bond_angstrom": 1.786, "share_of_its_oxygens_on_Si": 0.27, "share_of_its_oxygens_on_Hf": 0.64}, "Ti": {"effective_coordination_number": 4.22, "oxygen_bond_angstrom": 1.88, "share_of_its_oxygens_on_Si": 0.1, "share_of_its_oxygens_on_Hf": 0.7}}, "Si_O_Si_bridges": 44, "oxygens_on_one_Si": 8, "O_O_bonds": 0}, "structure_from_the_learned_potentials": {"cell_angstrom": [10.5, 10.5, 29.0], "elements": "O O O Si O Si Si Si O O O O O O Si O Si Si O O O O O O Si O Si O O Si Si Si O Si O O O Si Si O O O O O O O O Si O O O Si O Si O O O O O O Si O Si O Si O Si O Si O Si O O O O O O O Hf O O O O O O Hf Hf Hf O Hf O Hf O O Hf O O O O O O O O O O Hf O O Hf O O O O Hf O Hf Hf O O O O Hf O Hf O O Hf O O O Hf Hf O O Hf Hf Hf Hf O Hf Hf O O Hf Al Ti O O O Ti O Al O O Al O O O O O Al Al O Al O", "tags": "101000111111111001111000110001010101111100111011101011100000001001110000112112112122122211111222121211211222112211112222212112211111212222212221111111111111111111111", "positions_angstrom": [[5.991, 7.148, 11.466], [4.009, 0.845, 5.958], [1.64, 0.053, 12.343], [4.506, 9.771, 6.073], [3.148, 3.468, 6.425], [2.521, 4.906, 7.022], [3.715, 4.928, 9.913], [8.95, 1.81, 10.05], [5.283, 8.961, 13.012], [10.052, 5.266, 11.04], [8.743, 4.399, 13.275], [10.128, 9.166, 13.384], [2.907, 5.923, 10.88], [5.729, 6.258, 18.307], [6.514, 1.651, 11.681], [4.399, 2.02, 8.318], [7.486, 9.611, 6.264], [3.889, 1.99, 9.904], [5.145, 1.636, 10.83], [2.581, 1.094, 10.228], [7.771, 9.15, 12.271], [7.993, 0.663, 6.123], [10.472, 0.589, 6.508], [8.596, 8.468, 5.85], [6.777, 9.726, 13.378], [7.76, 5.885, 9.957], [9.773, 7.464, 6.406], [3.448, 8.718, 5.362], [9.188, 4.302, 8.536], [5.193, 8.551, 11.367], [3.411, 1.947, 7.021], [8.897, 4.739, 10.041], [0.634, 7.739, 5.516], [1.384, 1.258, 11.354], [2.069, 1.305, 7.679], [3.646, 8.422, 11.04], [6.257, 5.139, 13.878], [9.242, 8.464, 12.256], [9.738, 5.515, 12.647], [7.7, 1.032, 10.735], [2.666, 6.396, 6.314], [0.243, 10.16, 8.903], [9.664, 8.528, 10.65], [3.349, 3.448, 10.336], [5.362, 4.975, 16.343], [9.349, 5.873, 6.333], [5.774, 9.547, 10.185], [2.353, 7.446, 11.005], [1.513, 7.843, 9.68], [8.902, 1.745, 8.401], [6.67, 3.099, 12.369], [9.834, 4.478, 7.047], [5.32, 5.04, 10.034], [7.254, 3.897, 13.656], [10.387, 1.413, 10.681], [1.863, 9.152, 7.202], [10.144, 7.732, 7.983], [6.03, 9.548, 5.492], [9.42, 3.087, 6.242], [0.948, 4.583, 7.196], [9.185, 1.55, 6.801], [3.348, 5.159, 8.379], [6.24, 6.346, 10.091], [7.209, 9.273, 7.827], [2.166, 7.961, 6.088], [7.298, 3.031, 15.033], [0.104, 8.561, 9.337], [8.528, 3.285, 10.578], [1.078, 0.036, 7.563], [4.611, 9.432, 7.671], [5.838, 8.989, 8.625], [5.655, 7.423, 9.014], [0.474, 4.379, 19.87], [3.793, 6.362, 14.118], [1.613, 4.341, 23.586], [0.332, 9.689, 18.053], [8.276, 7.75, 19.56], [4.052, 0.832, 23.636], [9.58, 4.24, 18.273], [3.275, 9.473, 17.912], [1.648, 2.595, 21.629], [0.218, 2.447, 18.138], [1.612, 0.841, 23.582], [6.865, 7.836, 23.587], [0.516, 0.797, 19.983], [5.49, 4.336, 22.113], [0.241, 4.338, 22.11], [8.158, 6.084, 23.21], [3.023, 4.388, 19.803], [7.015, 2.537, 19.522], [0.092, 6.108, 17.965], [1.741, 6.133, 19.456], [2.638, 8.899, 14.537], [4.055, 4.334, 23.637], [5.489, 0.834, 22.114], [9.302, 0.837, 23.638], [2.86, 3.304, 17.588], [1.65, 9.586, 21.628], [5.639, 2.711, 17.9], [9.305, 4.336, 23.636], [5.732, 7.966, 20.055], [0.447, 7.862, 19.857], [9.621, 2.589, 21.82], [0.591, 5.349, 13.488], [5.101, 7.679, 16.161], [8.156, 9.584, 23.212], [9.626, 9.589, 21.823], [4.373, 2.584, 21.823], [7.106, 9.59, 19.579], [5.777, 4.296, 19.932], [6.9, 6.087, 21.627], [9.624, 6.087, 21.817], [8.258, 2.5, 17.779], [4.578, 0.624, 17.791], [2.944, 7.86, 19.837], [7.205, 5.953, 19.596], [8.155, 2.586, 23.213], [4.374, 9.583, 21.82], [6.901, 9.581, 21.629], [6.864, 4.338, 23.583], [1.614, 7.835, 23.58], [1.742, 3.803, 13.676], [1.65, 6.083, 21.624], [9.598, 7.96, 18.095], [7.821, 7.723, 16.78], [4.375, 6.084, 21.82], [0.238, 0.84, 22.113], [5.821, 0.795, 19.857], [8.391, 0.886, 19.832], [3.022, 1.028, 19.294], [1.885, 9.64, 19.443], [1.886, 2.697, 19.42], [9.306, 7.834, 23.633], [7.949, 5.355, 17.642], [0.241, 7.835, 22.108], [5.493, 7.834, 22.113], [2.905, 6.083, 23.209], [2.904, 2.586, 23.211], [4.054, 7.833, 23.637], [4.416, 4.5, 18.229], [2.906, 9.583, 23.21], [6.898, 2.585, 21.63], [6.861, 0.835, 23.583], [4.37, 7.839, 18.381], [7.107, 9.461, 16.572], [9.738, 0.822, 18.56], [5.852, 9.335, 17.985], [3.158, 6.179, 17.954], [8.432, 9.872, 17.866], [4.155, 8.019, 14.56], [7.146, 9.391, 14.853], [2.782, 2.601, 15.957], [3.565, 3.677, 14.666], [6.415, 0.681, 16.624], [1.368, 9.13, 13.267], [6.405, 0.73, 13.01], [3.66, 1.155, 16.215], [1.55, 2.646, 12.181], [1.211, 2.806, 15.228], [8.35, 4.211, 19.852], [6.573, 6.362, 16.678], [4.745, 4.994, 14.695], [1.531, 7.663, 12.324], [6.917, 2.337, 16.536], [8.998, 6.928, 12.704]]}, "structure_after_r2SCAN": {"cell_angstrom": [10.5, 10.5, 29.0], "elements": "O O O Si O Si Si Si O O O O O O Si O Si Si O O O O O O Si O Si O O Si Si Si O Si O O O Si Si O O O O O O O O Si O O O Si O Si O O O O O O Si O Si O Si O Si O Si O Si O O O O O O O Hf O O O O O O Hf Hf Hf O Hf O Hf O O Hf O O O O O O O O O O Hf O O Hf O O O O Hf O Hf Hf O O O O Hf O Hf O O Hf O O O Hf Hf O O Hf Hf Hf Hf O Hf Hf O O Hf Al Ti O O O Ti O Al O O Al O O O O O Al Al O Al O", "tags": "101000111111111001111000110001010101111100111011101011100000001001110000112112112122122211111222121211211222112211112222212112211111212222212221111111111111111111111", "positions_angstrom": [[5.985, 7.232, 11.481], [4.009, 0.845, 5.958], [1.59, 0.124, 12.33], [4.506, 9.771, 6.073], [3.148, 3.468, 6.425], [2.521, 4.906, 7.022], [3.659, 4.952, 9.93], [8.95, 1.854, 10.038], [5.204, 9.141, 12.939], [10.023, 5.387, 11.002], [8.666, 4.515, 13.193], [10.058, 9.26, 13.369], [2.81, 5.914, 10.915], [5.538, 6.675, 18.298], [6.498, 1.777, 11.648], [4.399, 2.02, 8.318], [7.486, 9.611, 6.264], [3.874, 2.01, 9.888], [5.14, 1.684, 10.804], [2.589, 1.093, 10.226], [7.702, 9.262, 12.295], [7.993, 0.663, 6.123], [10.472, 0.589, 6.508], [8.596, 8.468, 5.85], [6.685, 9.891, 13.342], [7.709, 5.888, 9.955], [9.773, 7.464, 6.406], [3.448, 8.718, 5.362], [9.188, 4.302, 8.536], [5.152, 8.611, 11.336], [3.411, 1.947, 7.021], [8.881, 4.781, 10.023], [0.634, 7.739, 5.516], [1.374, 1.314, 11.321], [2.069, 1.305, 7.679], [3.616, 8.414, 11.003], [6.182, 5.334, 13.755], [9.166, 8.563, 12.24], [9.671, 5.63, 12.598], [7.693, 1.11, 10.75], [2.666, 6.396, 6.314], [0.243, 10.16, 8.903], [9.598, 8.592, 10.642], [3.316, 3.46, 10.32], [5.25, 5.368, 16.29], [9.349, 5.873, 6.333], [5.745, 9.591, 10.161], [2.305, 7.466, 11.026], [1.453, 7.842, 9.711], [8.902, 1.745, 8.401], [6.592, 3.248, 12.296], [9.834, 4.478, 7.047], [5.251, 5.099, 10.125], [7.16, 4.076, 13.567], [10.389, 1.453, 10.643], [1.863, 9.152, 7.202], [10.144, 7.732, 7.983], [6.03, 9.548, 5.492], [9.42, 3.087, 6.242], [0.948, 4.583, 7.196], [9.185, 1.55, 6.801], [3.348, 5.159, 8.379], [6.204, 6.378, 10.128], [7.209, 9.273, 7.827], [2.166, 7.961, 6.088], [7.183, 3.278, 14.98], [0.065, 8.577, 9.336], [8.563, 3.33, 10.598], [1.078, 0.036, 7.563], [4.611, 9.432, 7.671], [5.838, 8.989, 8.625], [5.655, 7.423, 9.014], [0.276, 4.805, 19.835], [3.797, 6.678, 14.036], [1.393, 4.788, 23.542], [0.145, 10.144, 18.02], [8.066, 8.171, 19.543], [3.832, 1.279, 23.591], [9.393, 4.665, 18.243], [3.097, 9.905, 17.904], [1.428, 3.041, 21.585], [0.042, 2.886, 18.077], [1.392, 1.288, 23.538], [6.644, 8.282, 23.542], [0.32, 1.256, 19.943], [5.269, 4.782, 22.068], [0.021, 4.784, 22.066], [7.938, 6.531, 23.166], [2.824, 4.811, 19.73], [6.821, 2.967, 19.486], [-0.109, 6.538, 17.955], [1.544, 6.56, 19.403], [2.517, 9.097, 14.561], [3.834, 4.781, 23.592], [5.269, 1.28, 22.069], [9.082, 1.284, 23.594], [2.72, 3.665, 17.511], [1.43, 10.032, 21.584], [5.478, 3.117, 17.846], [9.085, 4.783, 23.592], [5.495, 8.427, 20.022], [0.225, 8.313, 19.827], [9.401, 3.035, 21.776], [0.511, 5.472, 13.461], [4.956, 8.034, 16.167], [7.936, 10.03, 23.167], [9.406, 10.036, 21.778], [4.153, 3.03, 21.778], [6.905, 10.001, 19.548], [5.573, 4.713, 19.884], [6.679, 6.533, 21.583], [9.404, 6.533, 21.773], [8.085, 2.902, 17.761], [4.421, 1.024, 17.768], [2.712, 8.276, 19.782], [7.028, 6.359, 19.564], [7.935, 3.032, 23.169], [4.154, 10.03, 21.776], [6.68, 10.027, 21.585], [6.644, 4.785, 23.539], [1.394, 8.281, 23.536], [1.733, 3.977, 13.523], [1.43, 6.529, 21.58], [9.411, 8.401, 18.078], [7.654, 8.114, 16.826], [4.154, 6.53, 21.776], [0.018, 1.286, 22.068], [5.626, 1.229, 19.813], [8.199, 1.32, 19.805], [2.828, 1.455, 19.268], [1.686, 10.082, 19.402], [1.698, 3.121, 19.361], [9.086, 8.281, 23.588], [7.745, 5.74, 17.634], [0.021, 8.282, 22.064], [5.272, 8.28, 22.069], [2.685, 6.53, 23.164], [2.684, 3.032, 23.167], [3.834, 8.28, 23.592], [4.236, 4.913, 18.161], [2.686, 10.029, 23.166], [6.678, 3.031, 21.586], [6.641, 1.281, 23.539], [4.168, 8.248, 18.343], [6.93, 9.838, 16.562], [9.532, 1.267, 18.519], [5.664, 9.727, 17.952], [2.97, 6.587, 17.907], [8.245, 10.281, 17.862], [4.086, 8.326, 14.525], [6.929, 9.614, 14.859], [2.698, 2.934, 15.883], [3.51, 3.988, 14.612], [6.277, 1.053, 16.616], [1.291, 9.221, 13.248], [6.377, 0.907, 13.006], [3.576, 1.498, 16.148], [1.54, 2.726, 12.11], [1.17, 3.007, 15.07], [8.167, 4.63, 19.838], [6.404, 6.77, 16.682], [4.702, 5.288, 14.616], [1.507, 7.741, 12.352], [6.764, 2.701, 16.506], [8.918, 7.032, 12.696]]}, "run_times": ["melt and quench of 2 cells with the learned potential PET-MAD, 64 runs (165 atoms): 2,324 to 6,083 s each on 4 vCPUs (AMD EPYC, Intel Xeon).", "r²SCAN relaxation, 128 runs (165 atoms): 109 to 715 s each on 16 vCPUs (AMD EPYC, Intel Xeon).", "HSE06 single point, 4 runs (165 atoms): 461 to 932 s each on 16 vCPUs (AMD EPYC, Intel Xeon)."]}